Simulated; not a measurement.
{"formula": "Sc4RhPd5", "space_group": "C2/m", "property": "relaxed structure and formation energy", "method": {"name": "r²SCAN", "program": "dft", "known_error": "On alloys and other crystals with few anions or none in our tests, it missed measured formation enthalpies by 0.05 eV per atom and volumes by 1.5% on average. Its competing phases and elements may have used any of our builds. Put on one zero, their energies agreed within 0.13 meV per atom in nine of ten, but about one magnetic run in fifty ended in another state."}, "notes": ["A learned potential took the relaxation's first steps, and DFT finished it. No distortion of lower symmetry was looked for, except any that an order of spins or orbitals brings, so the crystal may be unstable against one.", "The hull is built from a list of measured and predicted phases of these elements, in the same method. Most of those were relaxed by a learned potential and then loosely by DFT, which in a few left the potential's cell as it was.", "In our tests the cohesive energies of 22 transition metals missed by 0.4 eV per atom on average, and a compound carries its elements' errors in proportion.", "The states at the Fermi level are averaged over about 0.1 eV.", "A label such as Sc1 counts that element's sites, in the structure's order.", "The formation energy is relative to hcp Sc (ferromagnetic in r²SCAN, unlike the real metal; the moments lower that metal by about 40 meV per Sc atom), fcc Rh and fcc Pd (ferromagnetic in r²SCAN, unlike the real metal; the moments lower that metal by about 10 meV per Pd atom).", "Our list of phases has no other structure of this formula, so none was compared."], "structure": {"cell": {"a": 14.752, "b": 4.334, "c": 5.627, "beta": 111.7}, "sites": [["Sc", "4i", 0.1919, 0, 0.1109], ["Sc", "4i", 0.4177, 0, 0.6716], ["Rh", "2a", 0, 0, 0], ["Pd", "2c", 0, 0, 0.5], ["Pd", "4i", 0.2068, 0, 0.6182], ["Pd", "4i", 0.3873, 0, 0.1597]], "relaxed_in": "r²SCAN", "before_relaxation": {"source": "a calculated one from the Alexandria database", "space_group": "C2/m", "cell": {"a": 14.843, "b": 4.362, "c": 5.665, "beta": 111.61}, "sites": [["Sc", "4i", 0.1923, 0, 0.111], ["Sc", "4i", 0.4171, 0, 0.6718], ["Rh", "2a", 0, 0, 0], ["Pd", "2c", 0, 0, 0.5], ["Pd", "4i", 0.2069, 0, 0.6182], ["Pd", "4i", 0.3875, 0, 0.1593]]}}, "values": {"formation_energy_eV_per_atom": -0.904, "energy_above_hull_meV_per_atom": 44, "cohesive_energy_eV_per_atom": 5.11, "band_gap_eV": 0.0, "states_at_fermi_level_per_eV_per_atom": 0.44, "unenhanced_sommerfeld_coefficient_mJ_per_K2_per_mol_of_atoms": 1.04, "density_g_per_cm3": 8.1, "volume_Å3_per_atom": 16.71, "magnetic_order": "none", "dimensions_of_bonding": 3, "is_polar": false, "nearest_neighbours_Å": {"Sc–Pd": 2.66, "Sc–Rh": 2.66, "Rh–Pd": 2.81}, "neighbours": {"Sc1": "7 Pd at 2.66 to 2.86 Å, 1 Rh at 2.66 Å and 4 Sc (2 at 3.21 and 2 at 3.28 Å)", "Sc2": "8 Pd at 2.67 to 3.01 Å, 2 Rh at 2.82 Å and 2 Sc at 3.21 Å", "Rh": "6 Sc (2 at 2.66 and 4 at 2.82 Å) and 6 Pd (2 at 2.81 and 4 at 3.06 Å) [distorted cuboctahedron]", "Pd1": "2 Rh at 2.81 Å, 4 Sc at 2.82 Å and 6 Pd (2 at 2.87 and 4 at 2.96 Å) [cuboctahedron]", "Pd2": "7 Sc at 2.75 to 3.01 Å and 6 Pd at 2.87 to 3.22 Å", "Pd3": "6 Sc at 2.66 to 2.94 Å, 5 Pd (2 at 2.96, 2 at 3.08 and 1 at 3.22 Å) and 2 Rh at 3.06 Å"}, "lowest_mixture_of_other_formulas": [{"formula": "Sc3Pd5", "space_group": "Cmcm", "share_of_atoms": 0.8, "formation_energy_eV_per_atom": -0.917, "structure_is_from": "OQMD"}, {"formula": "ScRh", "space_group": "Pm-3m", "share_of_atoms": 0.2, "formation_energy_eV_per_atom": -1.075, "structure_is_from": "the Materials Project"}], "energy_above_that_mixture_meV_per_atom": 44}, "notes_on_the_results": {"notes": ["No lower state came from starting with parallel or opposed spins."]}, "run_times": {"relaxation_and_ground_state": ["The learned potential PET-MAD, first guess at the structure, which DFT may not use (10 atoms): 14 s on 4 vCPUs (AMD EPYC).", "r²SCAN single point, 3 runs (10 atoms): from 14 s (200 k-points, light settings) to 20 s (60 k-points, spin-polarised) on 4 vCPUs (AMD EPYC), summing to 52 s.", "r²SCAN single point, 9 runs: from 9 s (10 atoms, 200 k-points, spin-polarised, light settings) to 21 s (20 atoms, 120 k-points, spin-polarised, light settings) on 16 vCPUs (AMD EPYC), summing to 1.9 min.", "r²SCAN relaxation (10 atoms, 243 k-points, 6 steps): 17 s on 16 vCPUs (AMD EPYC).", "r²SCAN single point with band energies (10 atoms, 315 k-points, bands at 372 k-points): 12 s on 16 vCPUs (AMD EPYC).", "Together these used 43 vCPU-minutes."]}}